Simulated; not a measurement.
{"formula": "K6Na3GaSb4", "space_group": "P6_3/mmc", "property": "refractive index and optical absorption", "method": {"name": "r²SCAN+rVV10 by independent particles, moved to HSE06's gap, without excitons, local fields, phonons or spin–orbit coupling", "program": "dft", "known_error": "In our tests on 54 crystals with direct gaps over 1.2 eV, it missed the refractive index measured below the gap by 3% on average, while Abbe numbers were about a quarter too high, and absorption near the edge was often only half the measured."}, "notes": ["If p, d or f levels of Sb form a band edge, spin–orbit coupling mixes them, which can brighten a weak or forbidden transition, though not one that parity forbids, and can shrink the spread between polarisations.", "The onsets share the error of HSE06's gap. In our tests on 150 semiconductors to which it gave 1 to 4 eV, HSE06 missed the measured gap by 0.3 eV on average, and was up to about 1 eV too narrow in ionic ones.", "The remaining notes are on the crystal's structure and ground state.", "Without spin–orbit coupling, a narrow gap in r²SCAN+rVV10 of a compound of Sb, Te, Hg or Tl can be too wide as well as too narrow."], "caution": "Some of these results are doubtful; see the notes after them.", "values": {"refractive_index_at_long_wavelengths": 2.65, "electronic_permittivity": 7.0, "refractive_index_at_589_nm": 3.53, "refractive_index_at_589_nm_by_polarisation": {"across c": 3.81, "along c": 2.92}, "birefringence_at_long_wavelengths": 0.372, "birefringence_at_589_nm": 0.888, "abbe_number": null, "onset_of_direct_absorption_at_1_per_μm_eV": 1.51, "onset_above_band_gap_eV": 0.13, "onset_of_direct_absorption_at_10_per_μm_eV": 2.07, "direct_absorption_at_589_nm_per_μm": 13, "efficiency_of_an_ideal_solar_cell_0.5_μm_thick_by_direct_absorption_percent": 28.2}, "structure": {"cell": {"a": 10.103, "c": 10.422}, "sites": [["K", "12k", 0.208, 0.416, 0.5384], ["Na", "6h", 0.1153, 0.2306, 0.25], ["Ga", "2c", "1/3", "2/3", 0.25], ["Sb", "2a", 0, 0, 0], ["Sb", "6h", 0.482, 0.964, 0.25]], "relaxed_in": "r²SCAN+rVV10", "starting_structure": "a calculated one from the Materials Project"}, "ground_state": {"method": "r²SCAN+rVV10", "program": "dft", "energy_above_hull_meV_per_atom": 0, "magnetic_order": "none"}, "notes_on_the_results": {"notes": ["Every transition is moved up by 0.26 eV, which makes the least direct gap 1.44 eV, as in HSE06. The band gap in HSE06 is 1.38 eV, and without phonons nothing is absorbed between the two.", "The transition across r²SCAN+rVV10's least direct gap, at Γ, is weak: its Kane energy 2|p|²/m is 0.02 eV, as a mean over polarisations (0.00 across c and 0.05 along c). The first transition at that point whose mean Kane energy is 1 eV or more lies 0.05 eV higher.", "Some polarisation reaches 1 per μm at 1.50 eV, and at 1.99 eV all of them do, a spread of 0.49 eV. By axis, it is first reached at 1.50 eV across c and 1.99 eV along c.", "Up to 8 eV, the mean ε₂, smoothed by 0.1 eV, has peaks of 12 at 4.1 eV and 3.5 at 6.6 eV.", "Light of 589 nm lies above the direct gap, so the index there is the real part of a complex one, which we haven't tested and which can change fast with the wavelength. The mean index doesn't rise from 656 nm to 486, where it is 3.23 and 3.21, so it has no Abbe number.", "Sunlight (AM1.5G) offers 33.7 mA/cm² above the band gap of 1.38 eV, of which a film 500 nm thick on a mirror, with no reflection at its front, absorbs 28.4 by direct transitions. With only the radiative loss of a perfect absorber with that gap, a film's efficiency would be 28.2%.", "Spin–orbit coupling, which is left out, narrows the least direct gap by 0.12 eV, and may move the onsets by as much."]}, "run_times": {"this_property": ["HSE06 single point with band energies (28 atoms, 2×2×2 k-mesh, bands at 2 k-points): 29 s on 32 vCPUs (AMD EPYC).", "r²SCAN+rVV10 single point with independent-particle optics (28 atoms, 3×3×3 k-mesh, 312 bands, k·p interpolation between the k-points): 2.5 min on 4 vCPUs (AMD EPYC).", "r²SCAN+rVV10 single point with independent-particle optics (28 atoms, 3×3×3 k-mesh, 1 k-point for the optics, 46 empty bands): 28 s on 16 vCPUs (AMD EPYC).", "Together these used 33 vCPU-minutes."]}}